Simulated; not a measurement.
{"formula": "CaAuBi", "space_group": "R3m", "property": "orbital make-up of the electronic states", "method": {"name": "r²SCAN+rVV10, with Löwdin's projections of the states", "program": "our DFT code", "known_error": "In our tests on 61 crystals, our DFT code and VASP agreed within 0.05 eV on a centre and 1 point on a share nine times in ten, but another choice of orbitals often changes a share by 10 to 60% of itself, and typically moves a centre by 0.1 eV, or by 0.3 for an early metal's d and 0.7 for a metal's p."}, "notes": ["Our DFT code projects the states on free atoms' orbitals, made orthogonal by Löwdin's method, and our own script averages over energy, so counts and shares are approximate.", "A shell's centre is the mean energy of the middle 80% of its filled states, over all its element's atoms, and its marks are the means around their 10% and 90% points. Its count includes its share of the bonds, so a formally empty shell has one too.", "Energies are from the Fermi level, and states are counted down to −12 eV, or −17 for Bi 6s and Bi 6p. A shell may have gaps between its marks, so its centre is a mean and needn't be a level. Weight in a distant band can pull a mark far out, and the centre too.", "Densities of states are of both spins, and are converged to about 5%, except beside narrow peaks and in dips. Those at the Fermi level are averaged over about 0.1 eV, so beside a steep edge they take in its tail.", "The rest of the states lies in shells that aren't named, such as most elements' outer s, or in no orbital, as between the atoms. Most metals' empty p shells aren't projected on, so their neighbours' counts and shares take in part of that weight.", "The empty d shell of Ca is projected on for the shares, and not for the counts.", "The d shell of Ca is wide enough to take in part of the neighbours' states, so its weight at the Fermi level can be too high.", "These states are calculated without spin–orbit coupling, which would split Au 5d and Bi 6p."], "values": {"filled_shells": {"Au 5d": {"electrons_per_atom": 9.7, "centre_eV": -5.01, "lower_mark_eV": -5.7, "upper_mark_eV": -4.1}, "Bi 6s": {"electrons_per_atom": 1.8, "centre_eV": -11.34, "lower_mark_eV": -12.2, "upper_mark_eV": -6.7}, "Bi 6p": {"electrons_per_atom": 4.2, "centre_eV": -2.81, "lower_mark_eV": -5.9, "upper_mark_eV": -0.8}}, "states_at_the_fermi_level_per_eV_per_atom": 0.21, "mean_states_per_eV_per_atom_in_ranges_from_the_fermi_level": {"−1.5 to 0 eV": 0.39, "−0.3 to 0 eV": 0.17, "0 to 0.3 eV": 0.24, "0 to 1.5 eV": 0.36}, "shares_at_the_fermi_level_percent": {"Bi 6p": 38, "Ca 3d": 29, "Au 5d": 6, "Bi 6s": 1, "the rest": 25}, "states_at_the_fermi_level_per_eV_per_atom_of_its_element": {"Ca 3d": 0.18, "Au 5d": 0.041, "Bi 6s": 0.006, "Bi 6p": 0.24}}, "structure": {"cell": {"a": 4.762, "c": 24.781}, "sites": [["Ca", "3a", 0, 0, 0], ["Ca", "3a", 0, 0, 0.1665], ["Au", "3a", 0, 0, 0.2879], ["Au", "3a", 0, 0, 0.7643], ["Bi", "3a", 0, 0, 0.411], ["Bi", "3a", 0, 0, 0.5813]], "relaxed_in": "r²SCAN+rVV10", "starting_structure": "a calculated one from the Alexandria database"}, "ground_state": {"method": "r²SCAN+rVV10", "program": "our DFT code", "energy_above_hull_meV_per_atom": 82, "magnetic_order": "none"}, "repeats": [{"of": "the analysis of the shells", "report": ["Our own script projected VASP's r²SCAN+rVV10 states of our DFT code's structure on free atoms' orbitals, made orthogonal by Löwdin's method, so counts and shares are approximate.", "Filled states per atom, of the shells that this analysis covers, with their centre, and in brackets their mean energies around the 10% and the 90% mark: Au 5d, 9.7 electrons at −5.03 eV (−5.76 to −4.09); Bi 6s, 1.8 electrons at −11.34 eV (−12.19 to −6.62); Bi 6p, 4.2 electrons at −2.80 eV (−5.87 to −0.81).", "Energies are from the Fermi level, and states are counted down to −12 eV, or −17 for Bi 6s and Bi 6p. A shell may have gaps between its marks, and a little weight in a distant band can pull either one far out."]}, {"of": "the analysis of the Fermi level", "report": ["Our own script projected VASP's r²SCAN+rVV10 states of our DFT code's structure on free atoms' orbitals, made orthogonal by Löwdin's method, so counts and shares are approximate.", "States at the Fermi level, per eV and per atom of each element: Ca 3d 0.176, Au 5d 0.039, Bi 6s 0.006 and Bi 6p 0.237. So the states there are 29% Ca 3d, 6% Au 5d, 1% Bi 6s, 39% Bi 6p and 25% in other orbitals. The d shell of Ca is wide enough to take in part of its neighbours' states, so its share can be too high.", "All the states, of both spins, per eV and atom: 0.205 at the Fermi level. Below it they average 0.172 over 0.3 eV and 0.390 over 1.5 eV, and above it 0.236 and 0.358.", "Within 1.5 eV of the Fermi level, and averaged over about 0.1 eV, that density is highest (0.62) at −1.30 eV, and stays above half of that from −2.93 to −0.63 eV, which reaches beyond those 1.5 eV. It is lowest (0.15) at −0.25 eV."]}], "notes_on_the_results": {"notes": ["Within 1.5 eV of the Fermi level the density of states, per eV and atom and averaged over about 0.1 eV, is highest (0.62) at −1.30 eV. It stays above half of that from −2.88 to −0.63 eV, which reaches beyond those 1.5 eV. Within 1.5 eV of the Fermi level it is lowest (0.15) at −0.25 eV.", "The remaining notes are on the crystal's structure and ground state.", "The crystal lies 82 meV per atom above another structure of this formula, a measured one (COD 1510599) in space group F-43m.", "Spin–orbit coupling takes the ground state's density of states at the Fermi level from 0.21 to 0.25 per eV per atom."]}, "run_times": {"this_property": ["Our DFT code, r²SCAN+rVV10 single point with density of states, 2 runs (6 atoms, 9×9×9 k-mesh, 16×16×16 k-mesh for the density of states): 42 to 48 s each on 16 vCPUs (Intel Xeon).", "Of these, the runs added for the analysis of the shells (methods run: r²SCAN+rVV10) used 11 vCPU-minutes.", "Of these, the runs added for the analysis of the Fermi level (methods run: r²SCAN+rVV10) used 13 vCPU-minutes.", "A calculation may also rest on runs that weren't added for it."]}}